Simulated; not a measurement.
{"formula": "Mn2Pt2O7", "space_group": "Fd-3m", "property": "phonon spectrum", "method": {"name": "harmonic phonons by finite displacements in r²SCAN+U", "program": "The DFT code for the forces and phonopy 4.13 for the interpolation, with our own scripts for the force constants and sums", "known_error": "In our tests on crystals that r²SCAN makes magnetic metals, the highest optical frequency at Γ, without any longitudinal shift, was typically 4% from the measured one and at worst 19% (12 crystals), but it gave a stable ferromagnet (hcp Co) a large imaginary mode in two programs."}, "notes": ["The force constants are from frozen waves at 3 distinct wavevectors, on a superlattice that is at least 13 Å across.", "The electrons are smeared by 0.15 eV, which weakens any anomaly that comes from the Fermi surface.", "The sums over the modes are given whether or not the crystal survives to each temperature, and leave out anharmonicity, thermal expansion, the electrons' part and the spins' part.", "The k-points can move a metal's low modes far: in our tests a denser mesh raised one by half in one metal, and made a large imaginary one real in another.", "An instability that the Fermi surface causes between the calculated wavevectors could be missed, as could a weak one to a uniform strain.", "The Debye temperature is that of a Debye spectrum with the same mean frequency, and can lie far from the usual one, which rests on the sound waves.", "The dispersion's lines are in the reciprocal axes of the conventional cell, and run from Γ up to the wave that doubles the primitive cell. A point with * is interpolated, which is least sure for the lowest branches, and can make a real mode imaginary.", "The values leave out spin–orbit coupling.", "The remaining notes are on the crystal's structure and ground state.", "r²SCAN+U can choose the wrong magnetic order, or give one to a crystal that really has none."], "caution": "Some of these results are doubtful; see the notes after them.", "structure": {"origin_choice": 2, "cell": {"a": 9.798}, "sites": [["Mn", "16c", 0, 0, 0], ["Pt", "16d", 0.5, 0.5, 0.5], ["O", "8a", 0.125, 0.125, 0.125], ["O", "48f", 0.4038, 0.125, 0.125]], "relaxed_in": "r²SCAN+U (U = 1.7 eV on Mn)", "starting_structure": "a calculated one from the Alexandria database"}, "values": {"has_imaginary_modes": false, "highest_frequency_cm-1": 782, "optical_frequencies_at_gamma_cm-1": [144, 144, 144, 144, 144, 153, 153, 153, 172, 172, 172, 182, 182, 182, 182, 182, 182, 227, 227, 227, 230, 230, 230, 236, 236, 253, 289, 324, 324, 324, 339, 339, 339, 367, 367, 367, 408, 408, 430, 430, 430, 444, 456, 456, 456, 516, 575, 575, 575, 583, 583, 696, 696, 696, 710, 710, 710, 746, 746, 746, 768, 768, 768], "frequencies_at_zone_boundary_cm-1": {"X": [48, 48, 86, 86, 142, 142, 147, 147, 149, 149, 164, 164, 167, 167, 177, 177, 187, 187, 197, 197, 222, 222, 230, 230, 238, 238, 301, 301, 324, 324, 325, 325, 332, 332, 339, 339, 344, 344, 347, 347, 419, 419, 455, 455, 471, 471, 490, 490, 506, 506, 519, 519, 562, 562, 683, 683, 722, 722, 723, 723, 736, 736, 737, 737, 782, 782], "L": [94, 94, 104, 104, 113, 113, 131, 133, 152, 152, 155, 155, 165, 165, 175, 175, 193, 194, 194, 201, 217, 217, 220, 220, 248, 261, 299, 301, 301, 303, 308, 308, 317, 342, 342, 345, 346, 354, 354, 393, 408, 408, 449, 449, 452, 483, 488, 488, 488, 521, 521, 550, 573, 573, 686, 686, 710, 713, 723, 723, 732, 732, 744, 765, 775, 775]}, "dispersion_cm-1": {"(ζ, 0, 0)": {"ζ = 0": [0, 0, 0, 144, 144, 144, 144, 144, 153, 153, 153, 172, 172, 172, 182, 182, 182, 182, 182, 182, 227, 227, 227, 230, 230, 230, 236, 236, 253, 289, 324, 324, 324, 339, 339, 339, 367, 367, 367, 407, 407, 430, 430, 430, 444, 456, 456, 456, 516, 575, 575, 575, 583, 583, 696, 696, 696, 710, 710, 710, 746, 746, 746, 768, 768, 768], "ζ = 1/2*": [49, 49, 101, 104, 104, 139, 141, 146, 146, 152, 152, 154, 156, 175, 175, 180, 199, 204, 204, 214, 214, 223, 225, 225, 233, 242, 271, 276, 282, 282, 318, 319, 334, 334, 340, 340, 356, 361, 361, 385, 424, 424, 429, 454, 455, 457, 467, 467, 502, 554, 554, 560, 565, 576, 688, 688, 708, 713, 717, 717, 738, 741, 741, 759, 776, 776], "ζ = 1": [48, 48, 86, 86, 142, 142, 147, 147, 149, 149, 164, 164, 167, 167, 177, 177, 187, 187, 197, 197, 222, 222, 230, 230, 238, 238, 301, 301, 324, 324, 325, 325, 332, 332, 339, 339, 344, 344, 347, 347, 419, 419, 455, 455, 471, 471, 490, 490, 506, 506, 519, 519, 562, 562, 683, 683, 722, 722, 723, 723, 736, 736, 737, 737, 782, 782]}, "(ζ, ζ, 0)": {"ζ = 0": [0, 0, 0, 144, 144, 144, 144, 144, 153, 153, 153, 172, 172, 172, 182, 182, 182, 182, 182, 182, 227, 227, 227, 230, 230, 230, 236, 236, 253, 289, 324, 324, 324, 339, 339, 339, 367, 367, 367, 407, 407, 430, 430, 430, 444, 456, 456, 456, 516, 575, 575, 575, 583, 583, 696, 696, 696, 710, 710, 710, 746, 746, 746, 768, 768, 768], "ζ = 1/2*": [69, 85, 95, 113, 113, 119, 128, 130, 148, 153, 157, 158, 162, 172, 173, 180, 190, 205, 206, 207, 214, 214, 219, 237, 241, 263, 267, 291, 292, 301, 322, 325, 328, 337, 338, 340, 351, 352, 357, 384, 406, 420, 450, 454, 458, 468, 469, 489, 492, 526, 543, 550, 562, 571, 685, 686, 713, 714, 721, 722, 734, 735, 741, 760, 776, 778], "ζ = 1": [48, 48, 86, 86, 142, 142, 147, 147, 149, 149, 164, 164, 167, 167, 177, 177, 187, 187, 197, 197, 222, 222, 230, 230, 238, 238, 301, 301, 324, 324, 325, 325, 332, 332, 339, 339, 344, 344, 347, 347, 419, 419, 455, 455, 471, 471, 490, 490, 506, 506, 519, 519, 562, 562, 683, 683, 722, 722, 723, 723, 736, 736, 737, 737, 782, 782]}, "(ζ, ζ, ζ)": {"ζ = 0": [0, 0, 0, 144, 144, 144, 144, 144, 153, 153, 153, 172, 172, 172, 182, 182, 182, 182, 182, 182, 227, 227, 227, 230, 230, 230, 236, 236, 253, 289, 324, 324, 324, 339, 339, 339, 367, 367, 367, 407, 407, 430, 430, 430, 444, 456, 456, 456, 516, 575, 575, 575, 583, 583, 696, 696, 696, 710, 710, 710, 746, 746, 746, 768, 768, 768], "ζ = 1/4*": [52, 52, 81, 127, 127, 135, 135, 140, 152, 152, 154, 156, 159, 159, 173, 173, 188, 199, 199, 210, 219, 219, 228, 228, 246, 248, 267, 267, 268, 279, 324, 327, 327, 333, 333, 339, 361, 361, 361, 407, 407, 416, 441, 441, 451, 461, 464, 464, 506, 556, 556, 564, 577, 577, 690, 690, 703, 711, 717, 717, 739, 739, 745, 766, 772, 772], "ζ = 1/2": [94, 94, 104, 104, 113, 113, 131, 133, 152, 152, 155, 155, 165, 165, 175, 175, 193, 194, 194, 201, 217, 217, 220, 220, 248, 261, 299, 301, 301, 303, 308, 308, 317, 342, 342, 345, 346, 354, 354, 393, 408, 408, 449, 449, 452, 483, 488, 488, 488, 521, 521, 550, 573, 573, 686, 686, 710, 713, 723, 723, 732, 732, 744, 765, 775, 775]}}, "density_of_states": {"bin_width_cm-1": 40, "percent_of_modes": [0, 2, 5, 10, 11, 10, 4, 6, 13, 2, 3, 7, 4, 4, 3, 0, 0, 7, 8, 4]}, "mean_frequency_cm-1": 372, "mean_frequency_by_element_cm-1": {"Mn": 187, "Pt": 210, "O": 471}, "debye_temperature_of_the_mean_frequency_K": 714, "widest_gap_cm-1": 100, "branch_groups": [{"branches": 54, "range_cm-1": [0, 583], "kinetic_energy_percent": {"O": 56, "Mn": 22, "Pt": 22}}, {"branches": 12, "range_cm-1": [683, 782], "kinetic_energy_percent": {"O": 97}}], "zero_point_energy_meV_per_atom": 69.2, "vibrational_free_energy_meV_per_atom": {"50 K": 69, "100 K": 68, "200 K": 59, "298 K": 44, "600 K": -40, "1000 K": -206}, "vibrational_entropy_J_per_K_mol_atoms": {"50 K": 1.0, "100 K": 4.3, "200 K": 12.0, "298 K": 18.7, "600 K": 33.5, "1000 K": 45.6}, "isochoric_heat_capacity_J_per_K_mol_atoms": {"50 K": 2.5, "100 K": 7.6, "200 K": 14.8, "298 K": 18.7, "600 K": 23.0, "1000 K": 24.2}, "isochoric_specific_heat_at_298_K_J_per_g_K": 0.337, "mean_on_site_force_constant_N_per_m": {"Mn": 124, "Pt": 738, "O": 244}, "rms_displacement_along_one_axis_at_298_K_Å": {"Mn": 0.074, "Pt": 0.049, "O": 0.079}, "rms_displacement_along_one_axis_at_0_K_Å": {"Mn": 0.043, "Pt": 0.024, "O": 0.054}}, "ground_state": {"method": "r²SCAN+U", "program": "dft", "energy_above_hull_meV_per_atom": 58, "magnetic_order": "ferromagnetic"}, "notes_on_the_results": {"notes": ["The zone's boundary is listed only where a wave doubles the cell. The softest mode there has 53% of its kinetic energy on Pt and 38% on O. O moves furthest.", "It's calculated as a metal, without LO–TO splitting, so if the real crystal has a gap, the top of each band of modes may be too low.", "The forces are those of its calculated ferromagnetic order at 0 K.", "The remaining notes are on the crystal's structure and ground state.", "The Mn ions lie on a symmetry axis and, by a rough count from the net moment, may have their d level partly filled, and no run started from a Jahn–Teller distortion that alternates from ion to ion. So r²SCAN+U could have missed a gap that needs such a distortion, or an order of the orbitals or charges.", "The crystal comes out as a metal with its U, which suits insulators: a U favours moments, and an order of charges or orbitals that would open a gap can be missed."]}, "run_times": {"this_property": ["r²SCAN+U single point (22 atoms, 6×6×6 k-mesh, spin-polarised): 48 s on 4 vCPUs (Intel Xeon).", "r²SCAN+U single point, 19 runs (spin-polarised): from 71 s (22 atoms, 6×6×6 k-mesh) to 4.7 min (44 atoms, 108 k-points) on 16 vCPUs, summing to 55 min.", "phonopy, phonon spectrum and thermal properties from given force constants (22 atoms): 3 s on 4 vCPUs (AMD EPYC).", "phonopy, phonon density of states from given force constants (22 atoms): 2 s on 4 vCPUs (AMD EPYC).", "phonopy, phonon dispersion from given force constants (22 atoms): 2 s on 4 vCPUs (AMD EPYC).", "Together these used 15 vCPU-hours."]}}